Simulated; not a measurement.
{"formula": "LaRh2O6", "space_group": "P-31m", "property": "phonon spectrum", "method": {"name": "harmonic phonons by finite displacements in r²SCAN", "program": "The DFT code for the forces and phonopy 4.13 for the interpolation, with our own scripts for the force constants and sums", "known_error": "In our tests of r²SCAN on magnetic insulators, mostly with a U, the highest optical frequency at Γ, without any longitudinal shift, was typically 1% from the measured one and at worst 35% (17 crystals), and the entropy, which lacks the spins' part, up to 22% too low (4)."}, "notes": ["The force constants are from frozen waves at 4 distinct wavevectors, on a superlattice that is at least 10 Å across.", "The sums over the modes are given whether or not the crystal survives to each temperature, and leave out anharmonicity, thermal expansion and the spins' part.", "An instability between the calculated wavevectors could be missed, as could a weak one to a uniform strain.", "The Debye temperature is that of a Debye spectrum with the same mean frequency, and can lie far from the usual one, which rests on the sound waves.", "The dispersion's lines are in the reciprocal axes of the conventional cell, and run from Γ up to the wave that doubles the primitive cell. A point with * is interpolated, which is least sure for the lowest branches, and can make a real mode imaginary. Without the LO–TO splitting, its longitudinal modes may be too low at ζ = 0, and any interpolated point is less sure.", "The remaining notes are on the crystal's structure and ground state.", "r²SCAN can choose the wrong magnetic order, or give one to a crystal that really has none."], "caution": "Some of these results are doubtful; see the notes after them.", "values": {"has_imaginary_modes": false, "highest_frequency_cm-1": 666, "optical_frequencies_at_gamma_cm-1": [69, 112, 112, 219, 239, 239, 239, 301, 301, 325, 325, 347, 461, 461, 469, 480, 480, 502, 532, 539, 539, 552, 552, 666], "frequencies_at_zone_boundary_cm-1": {"L": [37, 77, 93, 110, 117, 144, 180, 209, 233, 241, 267, 272, 283, 351, 351, 361, 467, 508, 523, 524, 539, 542, 549, 552, 554, 569, 614], "M": [50, 64, 86, 101, 112, 124, 183, 210, 251, 260, 269, 277, 300, 339, 348, 356, 464, 486, 506, 509, 535, 544, 550, 551, 557, 569, 643], "A": [77, 77, 90, 90, 113, 139, 219, 219, 220, 278, 322, 322, 324, 324, 325, 459, 459, 500, 508, 508, 508, 508, 534, 552, 552, 572, 650]}, "dispersion_cm-1": {"(ζ, 0, 0)": {"ζ = 0": [0, 0, 0, 69, 112, 112, 219, 239, 239, 239, 301, 301, 325, 325, 347, 461, 461, 469, 480, 480, 502, 532, 539, 539, 551, 551, 666], "ζ = 1/4*": [12, 61, 84, 88, 104, 123, 178, 229, 241, 252, 292, 302, 304, 327, 347, 405, 458, 481, 491, 514, 515, 536, 547, 548, 551, 554, 657], "ζ = 1/2": [50, 64, 86, 101, 112, 124, 183, 210, 251, 260, 269, 277, 300, 339, 348, 356, 464, 486, 506, 509, 535, 544, 550, 551, 557, 569, 643]}, "(ζ, ζ, 0)": {"ζ = 0": [0, 0, 0, 69, 112, 112, 219, 239, 239, 239, 301, 301, 325, 325, 347, 461, 461, 469, 480, 480, 502, 532, 539, 539, 551, 551, 666], "ζ = 1/3*": [68, 68, 99, 101, 101, 125, 196, 200, 200, 287, 287, 292, 312, 312, 332, 352, 480, 480, 505, 513, 513, 548, 554, 554, 569, 569, 641], "ζ = 1/2": [50, 64, 86, 101, 112, 124, 183, 210, 251, 260, 269, 277, 300, 339, 348, 356, 464, 486, 506, 509, 535, 544, 550, 551, 557, 569, 643]}, "(0, 0, ζ)": {"ζ = 0": [0, 0, 0, 69, 112, 112, 219, 239, 239, 239, 301, 301, 325, 325, 347, 461, 461, 469, 480, 480, 502, 532, 539, 539, 551, 551, 666], "ζ = 1/4*": [47, 47, 82, 105, 105, 114, 219, 229, 229, 258, 311, 311, 325, 325, 338, 460, 460, 489, 489, 501, 514, 529, 529, 533, 552, 552, 664], "ζ = 1/2": [77, 77, 90, 90, 113, 139, 219, 219, 220, 278, 322, 322, 324, 324, 325, 459, 459, 500, 508, 508, 508, 508, 534, 552, 552, 572, 650]}}, "density_of_states": {"bin_width_cm-1": 40, "percent_of_modes": [1, 7, 12, 4, 4, 6, 8, 8, 9, 2, 1, 4, 11, 20, 3, 2, 2]}, "mean_frequency_cm-1": 344, "mean_frequency_by_element_cm-1": {"La": 99, "Rh": 253, "O": 415}, "debye_temperature_of_the_mean_frequency_K": 659, "widest_gap_cm-1": 42, "branch_groups": [{"branches": 26, "range_cm-1": [0, 572], "kinetic_energy_percent": {"O": 66, "Rh": 23, "La": 12}}, {"branches": 1, "range_cm-1": [614, 666], "kinetic_energy_percent": {"O": 93}}], "zero_point_energy_meV_per_atom": 63.9, "vibrational_free_energy_meV_per_atom": {"50 K": 64, "100 K": 62, "200 K": 52, "298 K": 34, "600 K": -56, "1000 K": -232}, "vibrational_entropy_J_per_K_mol_atoms": {"50 K": 1.9, "100 K": 5.8, "200 K": 13.7, "298 K": 20.7, "600 K": 35.8, "1000 K": 48.0}, "isochoric_heat_capacity_J_per_K_mol_atoms": {"50 K": 3.6, "100 K": 8.0, "200 K": 15.3, "298 K": 19.3, "600 K": 23.3, "1000 K": 24.3}, "isochoric_specific_heat_at_298_K_J_per_g_K": 0.395, "mean_on_site_force_constant_N_per_m": {"La": 97, "Rh": 533, "O": 184}, "rms_displacement_along_one_axis_at_298_K_Å": {"La": 0.091, "Rh": 0.072, "O": 0.1}, "rms_displacement_along_one_axis_at_0_K_Å": {"La": 0.038, "Rh": 0.032, "O": 0.058}, "rms_displacement_by_axis_at_298_K_Å": {"La": {"c": 0.074, "perpendicular to c": 0.098}, "Rh": {"c": 0.081, "perpendicular to c": 0.067}, "O": {"c": 0.111, "perpendicular to c": 0.094}}}, "structure": {"cell": {"a": 5.188, "c": 5.146}, "sites": [["La", "1a", 0, 0, 0], ["Rh", "2d", "1/3", "2/3", 0.5], ["O", "6k", 0.3691, 0, 0.2916]], "relaxed_in": "r²SCAN", "starting_structure": "a calculated one from the Alexandria database"}, "ground_state": {"method": "r²SCAN", "program": "dft", "energy_above_hull_meV_per_atom": 62, "magnetic_order": "antiferromagnetic"}, "notes_on_the_results": {"notes": ["With so small a gap the electrons are smeared by 0.15 eV, as a metal's are, which can put some of them across it.", "The band gap in r²SCAN is too small for Born charges, so the LO–TO splitting is left out near Γ, and the top of each band of modes may be too low. So may the highest frequency, and any gap between the bands may be too wide or not be real.", "The zone's boundary is listed only where a wave doubles the cell. The softest mode there has 50% of its kinetic energy on La, 31% on Rh and 18% on O, and moves the atoms mostly perpendicular to c. La moves furthest.", "The forces are those of its calculated antiferromagnetic order at 0 K.", "The remaining notes are on the crystal's structure and ground state.", "Without a U, the gap in r²SCAN of a compound with moments on an open d shell can be several times too narrow.", "The ground state leaves out spin–orbit coupling, which is strong on Rh, and can change or remove the moments, and with them the order and any gap."]}, "run_times": {"this_property": ["r²SCAN single point, 29 runs (spin-polarised): from 22 s (18 atoms, 324 k-points) to 3.4 min (36 atoms, 162 k-points) on 16 vCPUs (AMD EPYC), summing to 58 min.", "phonopy, phonon spectrum and thermal properties from given force constants (9 atoms): 2 s on 4 vCPUs (AMD EPYC).", "phonopy, phonon density of states from given force constants (9 atoms): 2 s on 4 vCPUs (AMD EPYC).", "phonopy, phonon dispersion from given force constants (9 atoms): 2 s on 4 vCPUs (AMD EPYC).", "Together these used 15 vCPU-hours."]}}